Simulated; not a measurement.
{"formula": "Ba3Pd4P4", "space_group": "Pmmm", "property": "Bader charges", "method": {"name": "r²SCAN, with Bader's analysis of the density", "program": "our DFT code", "known_error": "In our tests on over 100 crystals, our DFT code's and VASP's mean charges of an element differed by 0.01 e in the median, and by about 0.3 e at most, in perchlorates, where our DFT code's match a calculation with all the electrons."}, "notes": ["Sites are numbered by element in the order of the structure's list, and are given only where an element's atoms differ by 0.05 e or more.", "A Bader charge is not an oxidation state: in a salt it's usually smaller, and in an alloy it also counts how the atoms share the space.", "Our own script averages the atoms' charges, and gives any maximum of the density on a bond between two like atoms of a non-metal or metalloid to those atoms.", "Electrons between the atoms, as in an electride, count as an atom's unless the density has a maximum there."], "values": {"mean_charges_e": {"Ba": 1.3, "Pd": -0.32, "P": -0.66}, "charges_of_unlike_sites_e": {"Pd1": -0.18, "Pd2": -0.17, "Pd3": -0.46, "P1": -0.55, "P2": -0.76}, "mean_basin_volumes_Å3": {"Ba": 24.3, "Pd": 20.7, "P": 20.7}}, "structure": {"cell": {"a": 4.261, "b": 4.514, "c": 12.392}, "sites": [["Ba", "1a", 0, 0, 0], ["Ba", "2s", 0.5, 0, 0.2948], ["Pd", "1c", 0, 0, 0.5], ["Pd", "1h", 0.5, 0.5, 0.5], ["Pd", "2r", 0, 0.5, 0.1921], ["P", "2r", 0, 0.5, 0.3934], ["P", "2t", 0.5, 0.5, 0.0931]], "relaxed_in": "r²SCAN", "starting_structure": "a calculated one from the Open Quantum Materials Database"}, "ground_state": {"method": "r²SCAN", "program": "our DFT code", "energy_above_hull_meV_per_atom": 28, "magnetic_order": "none"}, "run_times": {"this_property": ["Our DFT code, r²SCAN single point with Bader charges (11 atoms, 378 k-points): 36 s on 4 vCPUs (AMD EPYC)."]}}